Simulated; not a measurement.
{"formula": "Co", "space_group": "Fm-3m", "property": "surface energy and work function", "of": {"face": "(1 1 1)", "termination": "Co, with Co at 2.03 Å beneath it as cut"}, "method": {"name": "r²SCAN on a slab", "program": "dft", "known_error": "In our r²SCAN tests on four faces of Fe and Ni, work functions were 0.25 to 1.0 eV too low, and Fe's mean surface energy matched measurement; other magnets' are untested."}, "notes": ["The slab was started in the crystal's magnetic order, and no other was tried at the face.", "The surface stress is rough: in our test on one face of a metal, it went from 0.8 to 1.9 N/m with the mesh and the thickness.", "The moments are sizes, for each element's outermost atoms, however deep those lie. Each is within a sphere whose radius is about 0.4 of its atom's shortest bond, so a change in that bond at the face changes the value by that alone.", "The cut breaks 56.1 Co–Co (2.48 Å) bonds per nm², for the two new faces together.", "The slab is bare and stoichiometric. A learned potential (PET-OMat) chose its cut and starting positions, from which r²SCAN relaxed it. A reconstruction may have been missed, and no other thickness was tried.", "The remaining notes are on the crystal's structure and ground state.", "A real form can lie above another if it is made at high pressure or temperature. DFT can also misrank two forms, as r²SCAN puts rutile above anatase, and hcp Co above bcc.", "r²SCAN can give a metal moments that are too large, or that the real one lacks, and can choose the wrong order."], "values": {"surface_energy_J_per_m2": 2.41, "work_function_eV": 5.1, "tensile_surface_stress_averaged_over_directions_N_per_m": 2.8, "outer_atoms_move_out_from_slab_middle_A": {"Co": -0.07}, "moment_within_spheres_of_topmost_atoms_μB": {"Co": 2.0}, "their_moment_within_spheres_in_the_crystal_μB": {"Co": 1.95}}, "measured": ["Measured on Co (Fm-3m): mean surface energy 2.282 J/m² (high temperature, near melting point).", "Measured on Co (Fm-3m): mean surface energy 1.95 J/m² (solid-vapour, near melting point).", "Measured on Co (fcc, Fm-3m): work function 5 eV."], "structure": {"cell": {"a": 3.513}, "sites": [["Co", "4a", 0, 0, 0]], "relaxed_in": "r²SCAN", "starting_structure": "a measured one from the Crystallography Open Database", "slab": {"atoms": 8, "thickness_A": 16.2, "surface_cell": {"a": 2.48, "b": 2.48, "gamma": 120.0}}}, "ground_state": {"method": "r²SCAN", "program": "dft", "energy_above_hull_meV_per_atom": 6, "magnetic_order": "ferromagnetic"}, "notes_on_the_results": {"notes": ["The remaining notes are on the crystal's structure and ground state.", "The crystal lies 6 meV per atom above another structure of this formula, one from the Materials Project in space group Im-3m."]}, "run_times": {"this_property": ["The learned potential PET-OMat, screening and relaxations of candidate slabs, 3 runs (at most 96 atoms): from 17 s (1 face) to 25 s (7 faces) on 16 vCPUs (AMD EPYC), summing to 64 s.", "r²SCAN relaxation in a fixed cell, 4 runs (spin-polarised, cell with vacuum): from 51 s (8 atoms, 225 k-points, 4 steps) to 10 min (26 atoms, 90 k-points, 4 steps) on 16 vCPUs, summing to 13 min.", "r²SCAN single point, 5 runs (spin-polarised): from 29 s (1 atom, 15,488 k-points) to 3.5 min (9 atoms, 484 k-points, cell with vacuum) on 4 vCPUs, summing to 9.9 min.", "r²SCAN single point, 3 runs (spin-polarised): from 70 s (2 atoms, 9,328 k-points) to 3.0 min (26 atoms, 176 k-points, cell with vacuum) on 16 vCPUs, summing to 6.2 min.", "Together these used 6.0 vCPU-hours.", "These runs were for 4 cuts of its faces together."]}}